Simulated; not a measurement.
{"formula": "Cu3BrCl3", "space_group": "P6_3/m", "property": "relaxed structure and formation energy", "method": {"name": "r²SCAN+U+rVV10 (U = 3 eV on Cu)", "program": "dft", "known_error": "On oxides, oxysalts and halides of mono- and divalent Cu in our tests, each left out of the fit of its elements' energies, it missed measured formation enthalpies by 0.02 eV per atom on average. Its competing phases and elements may have used any of our builds. Put on one zero, their energies agreed within 0.13 meV per atom in nine of ten, but about one magnetic run in fifty ended in another state."}, "notes": ["A learned potential took the relaxation's first steps, and DFT finished it. No distortion of lower symmetry was looked for, except any that an order of spins or orbitals brings, so the crystal may be unstable against one.", "The hull is built from a list of measured and predicted phases of these elements, in the same method. Most of those were relaxed by a learned potential and then loosely by DFT, which in a few left the potential's cell as it was.", "The energies of the metals with a U, and of O₂, F₂ and Cl₂, each have a shift that is fitted to measured formation enthalpies.", "The states at the Fermi level are averaged over about 0.1 eV.", "The formation energy is relative to Cu's fitted energy, solid Br₂ and Cl₂'s fitted energy.", "Our list of phases has no other structure of this formula, so none was compared.", "r²SCAN+U+rVV10 can choose the wrong magnetic order, or give one to a crystal that really has none."], "caution": "Some of these results are doubtful; see the notes after them.", "structure": {"cell": {"a": 10.17, "c": 3.797}, "sites": [["Cu", "6h", 0.162, 0.3969, 0.25], ["Br", "2c", "1/3", "2/3", 0.25], ["Cl", "6h", 0.3247, 0.3006, 0.25]], "relaxed_in": "r²SCAN+U+rVV10 (U = 3 eV on Cu)", "before_relaxation": {"source": "a calculated one from the Alexandria database", "space_group": "P6_3/m", "cell": {"a": 10.304, "c": 3.874}, "sites": [["Cu", "6h", 0.169, 0.3949, 0.25], ["Br", "2c", "1/3", "2/3", 0.25], ["Cl", "6h", 0.3231, 0.2894, 0.25]]}}, "values": {"formation_energy_eV_per_atom": -0.621, "energy_above_hull_meV_per_atom": 51, "band_gap_eV": 0.0, "states_at_fermi_level_per_eV_per_atom": 0.73, "unenhanced_sommerfeld_coefficient_mJ_per_K2_per_mol_of_atoms": 1.71, "density_g_per_cm3": 3.68, "volume_Å3_per_atom": 24.29, "magnetic_order": "ferromagnetic", "kind_of_order_is_decided_in_this_method": false, "net_moment_μB_per_formula_unit": 0.31, "dimensions_of_bonding": 3, "is_polar": false, "nearest_neighbours_Å": {"Cu–Cl": 2.25, "Cu–Br": 2.4}, "neighbours": {"Cu": "3 Cl (2 at 2.25 and 1 at 2.31 Å) and 1 Br at 2.40 Å [CuCl₃Br tetrahedron, angles 103 to 115°]", "Br": "3 Cu at 2.40 Å", "Cl": "3 Cu (2 at 2.25 and 1 at 2.31 Å)"}, "shortest_distances_of_other_pairs_Å": {"Cu–Cu": 3.8}, "lowest_mixture_of_other_formulas": [{"formula": "CuCl2", "space_group": "C2/m", "share_of_atoms": 0.429, "formation_energy_eV_per_atom": -0.754, "structure_is_from": "the Materials Project"}, {"formula": "CuBr", "space_group": "F-43m", "share_of_atoms": 0.286, "formation_energy_eV_per_atom": -0.505}, {"formula": "CuCl", "space_group": "F-43m", "share_of_atoms": 0.286, "formation_energy_eV_per_atom": -0.718, "structure_is_from": "the Materials Project"}], "energy_above_that_mixture_meV_per_atom": 51}, "notes_on_the_results": {"notes": ["Through its 1 Br and 3 Cl, Cu shares corners with 8 Cu (Cu–Cl/Br–Cu 115 to 122°).", "The magnetic order is undecided, since a rougher run with opposed spins, which are slight within the atomic spheres, ended near or below parallel spins and wasn't followed up.", "Occupations of the d shells' natural orbitals, out of 1 for each spin, with U = 3 eV on Cu: Cu, majority 1.00 × 2, 0.98, 0.97 × 2 and minority 0.99 × 2, 0.97, 0.96, 0.94.", "The crystal comes out as a metal with its U, which suits insulators: a U favours moments, and an order of charges or orbitals that would open a gap can be missed."]}, "run_times": {"relaxation_and_ground_state": ["The learned potential PET-MAD, first guess at the structure, which DFT may not use (14 atoms): 17 s on 4 vCPUs (AMD EPYC).", "r²SCAN+U+rVV10 single point, 5 runs (14 atoms): from 16 s (72 k-points, light settings) to 63 s (54 k-points, spin-polarised) on 4 vCPUs, summing to 2.8 min.", "r²SCAN+U+rVV10 single point, 6 runs (spin-polarised): from 6 s (14 atoms, 72 k-points, light settings) to 46 s (28 atoms, 64 k-points, light settings) on 16 vCPUs, summing to 97 s.", "r²SCAN+U+rVV10 relaxation (14 atoms, 160 k-points, spin-polarised, 5 steps): 15 s on 16 vCPUs (AMD EPYC).", "r²SCAN+U+rVV10 single point with band energies, 2 runs (14 atoms, 325 k-points, spin-polarised): 9 s (bands at 3 k-points) and 24 s (bands at 113 k-points) on 16 vCPUs (AMD EPYC).", "Together these used 51 vCPU-minutes."]}}